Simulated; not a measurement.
{"formula": "Ca2TiO4", "space_group": "I4/mmm", "property": "dielectric response", "method": {"name": "r²SCAN perturbation theory, at 0 K", "program": "dft", "known_error": "In our tests against measurements, in r²SCAN, electronic permittivities under 5, in transition metals' compounds, were typically 10% off (4 crystals)."}, "notes": ["The indices and the reflectance, at normal incidence, hold well below the gap and above the vibrations, and the polarisability is by Clausius and Mossotti's relation. A single permittivity is a mean over directions, and the single index and the reflectance follow from the mean electronic permittivity. The principal indices are listed lowest first, and the birefringence is their spread.", "Tensors have x along a and y in the plane of a and b, and a Born tensor is that of the atom at its site's listed position, with a row for each direction of the field. An element's sites are numbered in the structure's order.", "The listed frequencies are harmonic, at Γ and transverse, with each degenerate set given once. Stability away from Γ wasn't calculated.", "The remaining notes are on the crystal's structure and ground state.", "The gap in r²SCAN is typically 20 to 30% too narrow, by our tests."], "caution": "Some of these results are doubtful; see the notes after them.", "values": {"static_permittivity": null, "electronic_permittivity": 4.63, "ionic_permittivity": null, "refractive_index": 2.15, "principal_refractive_indices": [2.14, 2.159, 2.159], "birefringence": 0.019, "reflectance_below_the_gap": 0.134, "electronic_polarisability_Å3_per_formula_unit": 11.3, "static_permittivity_tensor": null, "electronic_permittivity_tensor": [[4.66, 0, 0], [0, 4.66, 0], [0, 0, 4.58]], "born_charges_e": [{"site": "Ca", "mean": 2.45, "tensor": [[2.29, 0, 0], [0, 2.29, 0], [0, 0, 2.75]]}, {"site": "Ti", "mean": 6.37, "tensor": [[6.84, 0, 0], [0, 6.84, 0], [0, 0, 5.43]]}, {"site": "O1", "mean": -3.01, "tensor": [[-1.97, 0, 0], [0, -5.47, 0], [0, 0, -1.59]]}, {"site": "O2", "mean": -2.62, "tensor": [[-2.0, 0, 0], [0, -2.0, 0], [0, 0, -3.88]]}], "infrared_active_frequencies_cm-1": [45, 194, 232, 252, 348, 527, 623], "permittivity_that_each_adds": null, "other_optical_frequencies_cm-1": [109, 272, 281, 313, 623], "highest_polar_longitudinal_frequency_cm-1": 824}, "structure": {"cell": {"a": 3.817, "c": 11.887}, "sites": [["Ca", "4e", 0, 0, 0.3538], ["Ti", "2a", 0, 0, 0], ["O", "4c", 0, 0.5, 0], ["O", "4e", 0, 0, 0.1657]], "relaxed_in": "r²SCAN", "starting_structure": "a calculated one from the Materials Project"}, "ground_state": {"method": "r²SCAN", "program": "dft", "energy_above_hull_meV_per_atom": 43, "magnetic_order": "none"}, "notes_on_the_results": {"notes": ["The static permittivity is too unsure to count as a result. It rests on a polar vibration so soft, at 45 cm⁻¹, that a small error in the forces would change it by more than a fifth. As calculated, the static permittivity would be 430 in the plane of a and b and 20.6 along c, with a mean of 294. The polar vibrations' mean frequency, weighted by what each adds and taken over inverse squares, is only roughly 46 cm⁻¹.", "The lowest optical vibration's kinetic energy is 65% O and 35% Ca, and the highest one's 100% O.", "The structure's symmetry forbids piezoelectricity.", "The remaining notes are on the crystal's structure and ground state.", "The crystal lies 43 meV per atom above another structure of this formula, one built by analogy with a form of Ca₂GeO₄, in space group Pnma."]}, "run_times": {"this_property": ["r²SCAN DFPT Γ-point phonons, permittivity and Born charges with their ground state (7 atoms, 200 k-points, further k-points of its own for the field's response): 13 s on 16 vCPUs (AMD EPYC)."]}}